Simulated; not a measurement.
{"formula": "Ca2Ir2Sn", "space_group": "C2/c", "property": "orbital make-up of the electronic states", "method": {"name": "r²SCAN, with Löwdin's projections of the states", "program": "our DFT code", "known_error": "In our tests on 61 crystals, our DFT code and VASP agreed within 0.05 eV on a centre and 1 point on a share nine times in ten, but another choice of orbitals often changes a share by 10 to 60% of itself, and typically moves a centre by 0.1 eV, or by 0.3 for an early metal's d and 0.7 for a metal's p."}, "notes": ["Our DFT code projects the states on free atoms' orbitals, made orthogonal by Löwdin's method, and our own script averages over energy, so counts and shares are approximate.", "A shell's centre is the mean energy of the middle 80% of its filled states, over all its element's atoms, and its marks are the means around their 10% and 90% points. Its count includes its share of the bonds, so a formally empty shell has one too.", "Energies are from the Fermi level, and states are counted down to −12 eV, or −17 for Sn 5s and Sn 5p. A shell may have gaps between its marks, so its centre is a mean and needn't be a level. Weight in a distant band can pull a mark far out, and the centre too.", "Densities of states are of both spins, and are converged to about 5%, except beside narrow peaks and in dips. Those at the Fermi level are averaged over about 0.1 eV, so beside a steep edge they take in its tail.", "The rest of the states lies in shells that aren't named, such as most elements' outer s, or in no orbital, as between the atoms. Most metals' empty p shells aren't projected on, so their neighbours' counts and shares take in part of that weight.", "The empty d shell of Ca is projected on for the shares, and not for the counts.", "The d shell of Ca is wide enough to take in part of the neighbours' states, so its weight at the Fermi level can be too high.", "These states are calculated without spin–orbit coupling, which would split Ir 5d and Sn 5p."], "structure": {"cell": {"a": 10.092, "b": 5.762, "c": 7.932, "beta": 103.63}, "sites": [["Ca", "8f", 0.1461, 0.1428, 0.1446], ["Ir", "8f", 0.1429, 0.3445, 0.5101], ["Sn", "4e", 0, 0.6087, 0.25]], "relaxed_in": "r²SCAN", "starting_structure": "a calculated one from the Open Quantum Materials Database"}, "values": {"filled_shells": {"Ir 5d": {"electrons_per_atom": 8.4, "centre_eV": -2.4, "lower_mark_eV": -4.0, "upper_mark_eV": -0.9}, "Sn 5s": {"electrons_per_atom": 1.6, "centre_eV": -7.86, "lower_mark_eV": -9.0, "upper_mark_eV": -2.8}, "Sn 5p": {"electrons_per_atom": 3.1, "centre_eV": -3.12, "lower_mark_eV": -5.1, "upper_mark_eV": -0.7}}, "states_at_the_fermi_level_per_eV_per_atom": 0.18, "mean_states_per_eV_per_atom_in_ranges_from_the_fermi_level": {"−1.5 to 0 eV": 0.67, "−0.3 to 0 eV": 0.25, "0 to 0.3 eV": 0.18, "0 to 1.5 eV": 0.47}, "shares_at_the_fermi_level_percent": {"Ir 5d": 34, "Sn 5p": 26, "Ca 3d": 18, "Sn 5s": 1, "the rest": 21}, "states_at_the_fermi_level_per_eV_per_atom_of_its_element": {"Ca 3d": 0.078, "Ir 5d": 0.15, "Sn 5s": 0.01, "Sn 5p": 0.23}}, "ground_state": {"method": "r²SCAN", "program": "our DFT code", "energy_above_hull_meV_per_atom": 0, "magnetic_order": "none"}, "notes_on_the_results": {"notes": ["Within 1.5 eV of the Fermi level the density of states, per eV and atom and averaged over about 0.1 eV, is highest (1.74) at the lower end of that range. Within 1.5 eV of the Fermi level it is lowest (0.14) at +0.10 eV."]}, "run_times": {"this_property": ["Our DFT code, r²SCAN single point with density of states, 2 runs (10 atoms, 245 k-points, 1,764-point k-mesh for the density of states): 37 to 40 s each on 16 vCPUs (AMD EPYC).", "Of these, the runs added for the analysis of the shells (methods run: r²SCAN) used 9.9 vCPU-minutes.", "Of these, the runs added for the analysis of the Fermi level (methods run: r²SCAN) used 11 vCPU-minutes.", "A calculation may also rest on runs that weren't added for it."]}}